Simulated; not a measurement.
{"material": "amorphous Sc₀.₆Si₀.₄O₁.₇ on 4H-SiC", "family": "amorphous insulators on GaN and silicon carbide", "design": {"channel": "4H-SiC", "host": "Sc", "guest": "Si", "share": 0.4, "nitrogen": 0}, "what": "one periodic stack of amorphous Sc₀.₆Si₀.₄O₁.₇ and 4H-SiC(0001), with two interfaces", "formula": "Sc24C120H24O80Si136", "method": "Quenched from the melt with the learned potential PET-MAD, and partly relaxed in r²SCAN with the channel's inner planes held. The barriers use this stack's line-up, HSE06 edges for the channel, and dielectric-dependent PBE0 edges for the vibrating glass. The channel is two mirrored halves, whose backs are capped with hydrogen and face each other across a gap.", "check_against_measurements": {"summary": "Barriers for holes were compared with 18 photoemission values from three groups, mostly of simple oxides on GaN. A change of insulator within one group's values was 0.63 eV off, against 1.03 eV for predicting no change, but among the metal oxides alone it was hardly better than predicting no change. Barriers for electrons failed the same check (1.6 eV off, no better than no change), and oxynitrides, the interface's own dipole and the other properties are unchecked.", "properties": {"barrier for holes": {"bar": "missed, with an error in a change of 0.63 eV, where 0.5 was allowed and predicting no change gives 1.03", "least_change_taken_as_resolved": "0.65 eV"}}, "failed": {"barrier for electrons": "an error in a change of 1.63 eV, against a bar of 0.50 and 1.60 for predicting no change"}}, "known_limit": "Against 12 measured cases on GaN and SiC, ten of this method's conduction edges were within about 0.8 eV, as often high as low. MgO's was about 3 eV too low, and that of an oxide of Al and Ti 1.5 eV too high. So a change in the barrier for electrons between insulators was no better than predicting none.", "caveats": ["By our own rule, a cell is partly crystallised if its cations' strongest Bragg peak is over half a perfect crystal's. Glassy ones have 0.15 to 0.4 of it, and some lie between.", "The hybrid's gaps of these glasses can miss those of real films by about 2 eV either way. Silica's is 9.9 eV against a measured 8.9 (Afanas'ev and Stesmans, 2000), and MgO's barriers on GaN are 2.3 eV for holes and 0.1 for electrons, against a measured 1.2 and 2.8 (Supardan and colleagues, 2019)."], "quench_ps": 13.8, "partly_crystallised": false, "strongest_bragg_peak_of_the_cations": 0.216, "barriers_ev": {"electrons": 1.704, "holes": 2.202}, "r2scan_gap_at_one_k_point_ev": 3.065, "largest_force_left_ev_angstrom": 0.058, "structure_from_learned_potential": {"lattice_angstrom": [[9.228, 5.328, 0.0], [-9.228, 5.328, 0.0], [0.0, 0.0, 47.456]], "sites_fractional": [["Si", 0.9999, 0.5008, 0.5785], ["Si", 0.1696, 0.8387, 0.577], ["Si", 0.0011, 0.0056, 0.5777], ["Si", 0.1686, 0.3359, 0.5799], ["Si", 0.3341, 0.6675, 0.5783], ["Si", 0.3355, 0.1689, 0.5765], ["Si", 0.5017, 0.4975, 0.5784], ["Si", 0.6669, 0.835, 0.5782], ["Si", 0.4991, 0.0005, 0.5761], ["Si", 0.6648, 0.3322, 0.5765], ["Si", 0.836, 0.672, 0.5776], ["Si", 0.8298, 0.1648, 0.5774], ["C", 0.166, 0.6676, 0.565], ["C", 0.3338, 0.0025, 0.5634], ["C", 0.1683, 0.1704, 0.565], ["C", 0.335, 0.5, 0.5655], ["C", 0.5003, 0.8328, 0.5643], ["C", 0.5013, 0.3344, 0.5631], ["C", 0.6664, 0.6673, 0.5653], ["C", 0.8327, 0.0005, 0.5641], ["C", 0.6669, 0.1682, 0.5634], ["C", 0.8338, 0.5017, 0.5653], ["C", 0.0017, 0.8378, 0.5643], ["C", 0.0004, 0.3339, 0.5656], ["Si", 0.1664, 0.6665, 0.5248], ["Si", 0.3332, 0.0004, 0.524], ["Si", 0.1668, 0.1676, 0.5248], ["Si", 0.3336, 0.4997, 0.5251], ["Si", 0.5001, 0.8328, 0.5245], ["Si", 0.5001, 0.3335, 0.5239], ["Si", 0.6661, 0.6667, 0.5249], ["Si", 0.833, 0.9999, 0.5245], ["Si", 0.6668, 0.167, 0.5241], ["Si", 0.8336, 0.5003, 0.5247], ["Si", 0.0002, 0.8343, 0.5245], ["Si", 0.0004, 0.3336, 0.5251], ["C", 0.1667, 0.5, 0.5113], ["C", 0.3333, 0.8333, 0.5113], ["C", 0.1667, 1.0, 0.5113], ["C", 0.3333, 0.3333, 0.5113], ["C", 0.5, 0.6667, 0.5113], ["C", 0.5, 0.1667, 0.5113], ["C", 0.6667, 0.5, 0.5113], ["C", 0.8333, 0.8333, 0.5113], ["C", 0.6667, 1.0, 0.5113], ["C", 0.8333, 0.3333, 0.5113], ["C", 0.0, 0.6667, 0.5113], ["C", 0.0, 0.1667, 0.5113], ["Si", 0.1667, 0.5, 0.4713], ["Si", 0.3333, 0.8333, 0.4713], ["Si", 0.1667, 1.0, 0.4713], ["Si", 0.3333, 0.3333, 0.4713], ["Si", 0.5, 0.6667, 0.4713], ["Si", 0.5, 0.1667, 0.4713], ["Si", 0.6667, 0.5, 0.4713], ["Si", 0.8333, 0.8333, 0.4713], ["Si", 0.6667, 1.0, 0.4713], ["Si", 0.8333, 0.3333, 0.4713], ["Si", 0.0, 0.6667, 0.4713], ["Si", 0.0, 0.1667, 0.4713], ["C", 0.1667, 0.6667, 0.4581], ["C", 0.3333, 0.0, 0.4581], ["C", 0.1667, 0.1667, 0.4581], ["C", 0.3333, 0.5, 0.4581], ["C", 0.5, 0.8333, 0.4581], ["C", 0.5, 0.3333, 0.4581], ["C", 0.6667, 0.6667, 0.4581], ["C", 0.8333, 0.0, 0.4581], ["C", 0.6667, 0.1667, 0.4581], ["C", 0.8333, 0.5, 0.4581], ["C", 0.0, 0.8333, 0.4581], ["C", 0.0, 0.3333, 0.4581], ["Si", 0.1667, 0.6667, 0.4183], ["Si", 0.3333, 0.0, 0.4183], ["Si", 0.1667, 0.1667, 0.4183], ["Si", 0.3333, 0.5, 0.4183], ["Si", 0.5, 0.8333, 0.4183], ["Si", 0.5, 0.3333, 0.4183], ["Si", 0.6667, 0.6667, 0.4183], ["Si", 0.8333, 0.0, 0.4183], ["Si", 0.6667, 0.1667, 0.4183], ["Si", 0.8333, 0.5, 0.4183], ["Si", 0.0, 0.8333, 0.4183], ["Si", 0.0, 0.3333, 0.4183], ["C", 1.0, 0.5, 0.4051], ["C", 0.1667, 0.8333, 0.4051], ["C", 0.0, 0.0, 0.4051], ["C", 0.1667, 0.3333, 0.4051], ["C", 0.3333, 0.6667, 0.4051], ["C", 0.3333, 0.1667, 0.4051], ["C", 0.5, 0.5, 0.4051], ["C", 0.6667, 0.8333, 0.4051], ["C", 0.5, 1.0, 0.4051], ["C", 0.6667, 0.3333, 0.4051], ["C", 0.8333, 0.6667, 0.4051], ["C", 0.8333, 0.1667, 0.4051], ["Si", 1.0, 0.5, 0.3652], ["Si", 0.1667, 0.8333, 0.3652], ["Si", 0.0, 0.0, 0.3652], ["Si", 0.1667, 0.3333, 0.3652], ["Si", 0.3333, 0.6667, 0.3652], ["Si", 0.3333, 0.1667, 0.3652], ["Si", 0.5, 0.5, 0.3652], ["Si", 0.6667, 0.8333, 0.3652], ["Si", 0.5, 1.0, 0.3652], ["Si", 0.6667, 0.3333, 0.3652], ["Si", 0.8333, 0.6667, 0.3652], ["Si", 0.8333, 0.1667, 0.3652], ["C", 0.1667, 0.6667, 0.3519], ["C", 0.3333, 0.0, 0.3519], ["C", 0.1667, 0.1667, 0.3519], ["C", 0.3333, 0.5, 0.3519], ["C", 0.5, 0.8333, 0.3519], ["C", 0.5, 0.3333, 0.3519], ["C", 0.6667, 0.6667, 0.3519], ["C", 0.8333, 0.0, 0.3519], ["C", 0.6667, 0.1667, 0.3519], ["C", 0.8333, 0.5, 0.3519], ["C", 0.0, 0.8333, 0.3519], ["C", 0.0, 0.3333, 0.3519], ["H", 0.1667, 0.6667, 0.3294], ["H", 0.3333, 0.0, 0.3294], ["H", 0.1667, 0.1667, 0.3294], ["H", 0.3333, 0.5, 0.3294], ["H", 0.5, 0.8333, 0.3294], ["H", 0.5, 0.3333, 0.3294], ["H", 0.6667, 0.6667, 0.3294], ["H", 0.8333, 0.0, 0.3294], ["H", 0.6667, 0.1667, 0.3294], ["H", 0.8333, 0.5, 0.3294], ["H", 0.0, 0.8333, 0.3294], ["H", 0.0, 0.3333, 0.3294], ["Si", 0.0021, 0.5018, 0.0001], ["Si", 0.1723, 0.8387, 0.997], ["Si", 0.9989, 0.0116, 0.9985], ["Si", 0.1704, 0.3404, 0.0016], ["Si", 0.3387, 0.6693, 0.9982], ["Si", 0.3313, 0.1676, 0.0005], ["Si", 0.5011, 0.5003, 0.0005], ["Si", 0.6624, 0.8391, 0.0015], ["Si", 0.4995, 0.0045, 0.0003], ["Si", 0.6657, 0.3365, 0.0003], ["Si", 0.831, 0.6674, 0.9986], ["Si", 0.8294, 0.1689, 0.0036], ["C", 0.1693, 0.6698, 0.0116], ["C", 0.3321, 0.0018, 0.0135], ["C", 0.165, 0.1706, 0.0133], ["C", 0.3372, 0.5038, 0.0135], ["C", 0.4972, 0.8364, 0.0139], ["C", 0.4996, 0.3347, 0.0138], ["C", 0.6667, 0.6703, 0.0127], ["C", 0.8328, 0.002, 0.0142], ["C", 0.6645, 0.1711, 0.0141], ["C", 0.8355, 0.5035, 0.0128], ["C", 0.0006, 0.8392, 0.0093], ["C", 0.0011, 0.3361, 0.0141], ["Si", 0.1677, 0.6679, 0.0522], ["Si", 0.3329, 0.9997, 0.0529], ["Si", 0.166, 0.1669, 0.0531], ["Si", 0.3344, 0.5009, 0.0532], ["Si", 0.4987, 0.8334, 0.0532], ["Si", 0.4998, 0.3333, 0.0532], ["Si", 0.6666, 0.6671, 0.0529], ["Si", 0.8337, 0.9999, 0.0536], ["Si", 0.6656, 0.1675, 0.0536], ["Si", 0.834, 0.5008, 0.0528], ["Si", 0.0003, 0.8346, 0.0517], ["Si", 0.0006, 0.3343, 0.0536], ["C", 0.1667, 0.5, 0.0662], ["C", 0.3333, 0.8333, 0.0662], ["C", 0.1667, 1.0, 0.0662], ["C", 0.3333, 0.3333, 0.0662], ["C", 0.5, 0.6667, 0.0662], ["C", 0.5, 0.1667, 0.0662], ["C", 0.6667, 0.5, 0.0662], ["C", 0.8333, 0.8333, 0.0662], ["C", 0.6667, 1.0, 0.0662], ["C", 0.8333, 0.3333, 0.0662], ["C", 0.0, 0.6667, 0.0662], ["C", 0.0, 0.1667, 0.0662], ["Si", 0.1667, 0.5, 0.1061], ["Si", 0.3333, 0.8333, 0.1061], ["Si", 0.1667, 1.0, 0.1061], ["Si", 0.3333, 0.3333, 0.1061], ["Si", 0.5, 0.6667, 0.1061], ["Si", 0.5, 0.1667, 0.1061], ["Si", 0.6667, 0.5, 0.1061], ["Si", 0.8333, 0.8333, 0.1061], ["Si", 0.6667, 1.0, 0.1061], ["Si", 0.8333, 0.3333, 0.1061], ["Si", 0.0, 0.6667, 0.1061], ["Si", 0.0, 0.1667, 0.1061], ["C", 0.1667, 0.6667, 0.1194], ["C", 0.3333, 0.0, 0.1194], ["C", 0.1667, 0.1667, 0.1194], ["C", 0.3333, 0.5, 0.1194], ["C", 0.5, 0.8333, 0.1194], ["C", 0.5, 0.3333, 0.1194], ["C", 0.6667, 0.6667, 0.1194], ["C", 0.8333, 0.0, 0.1194], ["C", 0.6667, 0.1667, 0.1194], ["C", 0.8333, 0.5, 0.1194], ["C", 0.0, 0.8333, 0.1194], ["C", 0.0, 0.3333, 0.1194], ["Si", 0.1667, 0.6667, 0.1592], ["Si", 0.3333, 0.0, 0.1592], ["Si", 0.1667, 0.1667, 0.1592], ["Si", 0.3333, 0.5, 0.1592], ["Si", 0.5, 0.8333, 0.1592], ["Si", 0.5, 0.3333, 0.1592], ["Si", 0.6667, 0.6667, 0.1592], ["Si", 0.8333, 0.0, 0.1592], ["Si", 0.6667, 0.1667, 0.1592], ["Si", 0.8333, 0.5, 0.1592], ["Si", 0.0, 0.8333, 0.1592], ["Si", 0.0, 0.3333, 0.1592], ["C", 1.0, 0.5, 0.1723], ["C", 0.1667, 0.8333, 0.1723], ["C", 0.0, 0.0, 0.1723], ["C", 0.1667, 0.3333, 0.1723], ["C", 0.3333, 0.6667, 0.1723], ["C", 0.3333, 0.1667, 0.1723], ["C", 0.5, 0.5, 0.1723], ["C", 0.6667, 0.8333, 0.1723], ["C", 0.5, 1.0, 0.1723], ["C", 0.6667, 0.3333, 0.1723], ["C", 0.8333, 0.6667, 0.1723], ["C", 0.8333, 0.1667, 0.1723], ["Si", 1.0, 0.5, 0.2122], ["Si", 0.1667, 0.8333, 0.2122], ["Si", 0.0, 0.0, 0.2122], ["Si", 0.1667, 0.3333, 0.2122], ["Si", 0.3333, 0.6667, 0.2122], ["Si", 0.3333, 0.1667, 0.2122], ["Si", 0.5, 0.5, 0.2122], ["Si", 0.6667, 0.8333, 0.2122], ["Si", 0.5, 1.0, 0.2122], ["Si", 0.6667, 0.3333, 0.2122], ["Si", 0.8333, 0.6667, 0.2122], ["Si", 0.8333, 0.1667, 0.2122], ["C", 0.1667, 0.6667, 0.2255], ["C", 0.3333, 0.0, 0.2255], ["C", 0.1667, 0.1667, 0.2255], ["C", 0.3333, 0.5, 0.2255], ["C", 0.5, 0.8333, 0.2255], ["C", 0.5, 0.3333, 0.2255], ["C", 0.6667, 0.6667, 0.2255], ["C", 0.8333, 0.0, 0.2255], ["C", 0.6667, 0.1667, 0.2255], ["C", 0.8333, 0.5, 0.2255], ["C", 0.0, 0.8333, 0.2255], ["C", 0.0, 0.3333, 0.2255], ["H", 0.1667, 0.6667, 0.2481], ["H", 0.3333, 0.0, 0.2481], ["H", 0.1667, 0.1667, 0.2481], ["H", 0.3333, 0.5, 0.2481], ["H", 0.5, 0.8333, 0.2481], ["H", 0.5, 0.3333, 0.2481], ["H", 0.6667, 0.6667, 0.2481], ["H", 0.8333, 0.0, 0.2481], ["H", 0.6667, 0.1667, 0.2481], ["H", 0.8333, 0.5, 0.2481], ["H", 0.0, 0.8333, 0.2481], ["H", 0.0, 0.3333, 0.2481], ["O", 0.1545, 0.308, 0.8545], ["Si", 0.2111, 0.8813, 0.6446], ["Si", 0.1418, 0.1551, 0.8628], ["Si", 0.6475, 0.5683, 0.8346], ["Sc", 0.8465, 0.3119, 0.6401], ["O", 0.4979, 0.9989, 0.6098], ["O", 0.1095, 0.8051, 0.8228], ["O", 0.4417, 0.6127, 0.8894], ["O", 0.6802, 0.0109, 0.8216], ["O", 0.8797, 0.8383, 0.7901], ["O", 0.1674, 0.3404, 0.6148], ["Sc", 0.931, 0.6244, 0.6435], ["O", 0.2178, 0.902, 0.7082], ["O", 0.8424, 0.4429, 0.7703], ["Si", 0.0917, 0.7839, 0.7279], ["Sc", 0.4477, 0.2833, 0.8873], ["Sc", 0.2338, 0.8058, 0.7947], ["O", 0.7124, 0.6632, 0.7477], ["O", 0.8712, 0.7403, 0.6665], ["Si", 0.6989, 0.395, 0.7883], ["O", 0.9682, 0.6291, 0.7142], ["O", 0.7842, 0.998, 0.924], ["O", 0.1809, 0.5054, 0.9195], ["O", 0.3149, 0.1634, 0.9671], ["O", 0.8646, 0.2149, 0.8731], ["Sc", 0.3029, 0.1119, 0.6818], ["O", 0.6899, 0.149, 0.6653], ["O", 0.6578, 0.865, 0.9679], ["O", 0.3559, 0.0929, 0.914], ["O", 0.8692, 0.027, 0.6623], ["O", 0.786, 0.6941, 0.8534], ["Si", 0.8471, 0.8248, 0.7577], ["O", 0.3685, 0.9775, 0.6591], ["Sc", 0.4271, 0.9327, 0.698], ["O", 0.6229, 0.7036, 0.9278], ["O", 0.9983, 0.0186, 0.6122], ["O", 0.4177, 0.4874, 0.7383], ["O", 0.3509, 0.3483, 0.9157], ["O", 0.1773, 0.8537, 0.611], ["O", 0.6401, 0.2415, 0.805], ["Sc", 0.3906, 0.5439, 0.9312], ["O", 0.9818, 0.2644, 0.9304], ["Si", 0.5002, 0.3217, 0.6258], ["Sc", 0.8078, 0.0387, 0.8551], ["Sc", 0.2532, 0.4056, 0.7067], ["O", 0.8027, 0.4459, 0.6624], ["O", 0.6708, 0.8491, 0.8765], ["O", 0.5039, 0.0128, 0.9664], ["O", 0.2984, 0.6589, 0.7945], ["Si", 0.662, 0.4931, 0.9506], ["O", 0.9942, 0.051, 0.9628], ["O", 0.085, 0.1375, 0.8964], ["Si", 0.0887, 0.4202, 0.9467], ["Si", 0.4728, 0.6986, 0.6869], ["O", 0.5092, 0.8365, 0.6673], ["O", 0.1454, 0.4567, 0.7342], ["O", 0.1433, 0.7098, 0.6549], ["Sc", 0.0728, 0.1759, 0.6471], ["O", 0.5083, 0.4704, 0.613], ["O", 0.5605, 0.64, 0.821], ["O", 0.7241, 0.5114, 0.8129], ["O", 0.6153, 0.6911, 0.6936], ["Sc", 0.6193, 0.9788, 0.6363], ["Si", 0.6123, 0.0802, 0.7994], ["Sc", 0.3622, 0.9409, 0.9372], ["Si", 0.6579, 0.9485, 0.7499], ["O", 0.1767, 0.3608, 0.9665], ["O", 0.1359, 0.9767, 0.6547], ["O", 0.4978, 0.8551, 0.9154], ["O", 0.8099, 0.1552, 0.6118], ["O", 0.8106, 0.9467, 0.7456], ["O", 0.4699, 0.1367, 0.706], ["O", 0.3553, 0.1867, 0.6112], ["Sc", 0.0578, 0.3245, 0.8874], ["O", 0.3261, 0.6589, 0.6123], ["O", 0.0232, 0.3341, 0.6603], ["O", 0.1919, 0.2233, 0.6857], ["O", 0.6763, 0.8441, 0.6132], ["O", 0.633, 0.4546, 0.7147], ["O", 0.8029, 0.6385, 0.9642], ["Sc", 0.4885, 0.7771, 0.8152], ["O", 0.2941, 0.1607, 0.8611], ["O", 0.3371, 0.5467, 0.6734], ["O", 0.8465, 0.6898, 0.612], ["O", 0.4422, 0.9578, 0.7999], ["Sc", 0.2211, 0.153, 0.9309], ["O", 0.1916, 0.8473, 0.9629], ["Si", 0.4962, 0.7808, 0.8814], ["O", 0.8184, 0.1619, 0.9696], ["Sc", 0.3322, 0.634, 0.7536], ["O", 0.9922, 0.4959, 0.6141], ["O", 0.5628, 0.4579, 0.8611], ["O", 0.0086, 0.4856, 0.9653], ["Sc", 0.6555, 0.6366, 0.8893], ["O", 0.6528, 0.4793, 0.917], ["Sc", 0.848, 0.8609, 0.6376], ["Si", 0.5726, 0.4937, 0.7433], ["O", 0.5685, 0.392, 0.7689], ["O", 0.8208, 0.2934, 0.7124], ["O", 0.5157, 0.4943, 0.9652], ["Sc", 0.6479, 0.3007, 0.6904], ["O", 0.4216, 0.8049, 0.855], ["O", 0.9795, 0.8454, 0.7368], ["O", 0.1645, 0.7415, 0.7539], ["O", 0.5392, 0.8015, 0.7653], ["Sc", 0.7829, 0.6627, 0.7024], ["Sc", 0.8066, 0.1182, 0.6944], ["Sc", 0.9529, 0.4564, 0.7363], ["O", 0.486, 0.2945, 0.6592], ["Sc", 0.9526, 0.8335, 0.8276], ["O", 0.3887, 0.7255, 0.7137], ["Sc", 0.1926, 0.5329, 0.6407], ["Si", 0.8929, 0.1097, 0.9468], ["O", 0.6297, 0.9845, 0.7179], ["Si", 0.6356, 0.8564, 0.9342], ["O", 0.6629, 0.3548, 0.9657], ["O", 0.6485, 0.326, 0.612], ["O", 0.6866, 0.0869, 0.7689], ["O", 0.9984, 0.0239, 0.8464], ["O", 0.3544, 0.6585, 0.9644]]}, "structure_after_r2scan": {"lattice_angstrom": [[9.228, 5.328, 0.0], [-9.228, 5.328, 0.0], [0.0, 0.0, 47.456]], "sites_fractional": [["Si", 0.9994, 0.4978, 0.5781], ["Si", 0.169, 0.8345, 0.5769], ["Si", 0.0006, 0.0019, 0.578], ["Si", 0.1682, 0.3331, 0.5794], ["Si", 0.3341, 0.6651, 0.5781], ["Si", 0.335, 0.1664, 0.5765], ["Si", 0.5012, 0.4945, 0.5786], ["Si", 0.6661, 0.8332, 0.578], ["Si", 0.4982, 0.9987, 0.5755], ["Si", 0.6647, 0.33, 0.5763], ["Si", 0.8349, 0.6693, 0.5774], ["Si", 0.829, 0.1625, 0.5774], ["C", 0.1659, 0.6649, 0.5648], ["C", 0.3321, 0.9998, 0.5633], ["C", 0.1675, 0.1672, 0.5651], ["C", 0.3352, 0.4979, 0.5654], ["C", 0.4998, 0.8312, 0.5641], ["C", 0.5008, 0.3321, 0.5631], ["C", 0.6654, 0.6651, 0.5654], ["C", 0.8329, 0.9986, 0.5643], ["C", 0.6666, 0.1664, 0.5633], ["C", 0.8334, 0.4997, 0.5652], ["C", 0.0016, 0.835, 0.5644], ["C", 0.9998, 0.3313, 0.5654], ["Si", 0.1663, 0.666, 0.5247], ["Si", 0.3328, 1.0, 0.524], ["Si", 0.1666, 0.1669, 0.5248], ["Si", 0.3338, 0.4993, 0.5251], ["Si", 0.5, 0.8324, 0.5245], ["Si", 0.5001, 0.3332, 0.524], ["Si", 0.6658, 0.6662, 0.5249], ["Si", 0.8331, 0.9997, 0.5246], ["Si", 0.6668, 0.1668, 0.524], ["Si", 0.8334, 0.4999, 0.5247], ["Si", 0.0003, 0.8339, 0.5246], ["Si", 0.0002, 0.3329, 0.525], ["C", 0.1667, 0.5, 0.5113], ["C", 0.3333, 0.8333, 0.5113], ["C", 0.1667, 1.0, 0.5113], ["C", 0.3333, 0.3333, 0.5113], ["C", 0.5, 0.6667, 0.5113], ["C", 0.5, 0.1667, 0.5113], ["C", 0.6667, 0.5, 0.5113], ["C", 0.8333, 0.8333, 0.5113], ["C", 0.6667, 1.0, 0.5113], ["C", 0.8333, 0.3333, 0.5113], ["C", 0.0, 0.6667, 0.5113], ["C", 0.0, 0.1667, 0.5113], ["Si", 0.1667, 0.5, 0.4713], ["Si", 0.3333, 0.8333, 0.4713], ["Si", 0.1667, 1.0, 0.4713], ["Si", 0.3333, 0.3333, 0.4713], ["Si", 0.5, 0.6667, 0.4713], ["Si", 0.5, 0.1667, 0.4713], ["Si", 0.6667, 0.5, 0.4713], ["Si", 0.8333, 0.8333, 0.4713], ["Si", 0.6667, 1.0, 0.4713], ["Si", 0.8333, 0.3333, 0.4713], ["Si", 0.0, 0.6667, 0.4713], ["Si", 0.0, 0.1667, 0.4713], ["C", 0.1667, 0.6667, 0.4581], ["C", 0.3333, 0.0, 0.4581], ["C", 0.1667, 0.1667, 0.4581], ["C", 0.3333, 0.5, 0.4581], ["C", 0.5, 0.8333, 0.4581], ["C", 0.5, 0.3333, 0.4581], ["C", 0.6667, 0.6667, 0.4581], ["C", 0.8333, 0.0, 0.4581], ["C", 0.6667, 0.1667, 0.4581], ["C", 0.8333, 0.5, 0.4581], ["C", 0.0, 0.8333, 0.4581], ["C", 0.0, 0.3333, 0.4581], ["Si", 0.1667, 0.6667, 0.4183], ["Si", 0.3333, 0.0, 0.4183], ["Si", 0.1667, 0.1667, 0.4183], ["Si", 0.3333, 0.5, 0.4183], ["Si", 0.5, 0.8333, 0.4183], ["Si", 0.5, 0.3333, 0.4183], ["Si", 0.6667, 0.6667, 0.4183], ["Si", 0.8333, 0.0, 0.4183], ["Si", 0.6667, 0.1667, 0.4183], ["Si", 0.8333, 0.5, 0.4183], ["Si", 0.0, 0.8333, 0.4183], ["Si", 0.0, 0.3333, 0.4183], ["C", 1.0, 0.5, 0.4051], ["C", 0.1667, 0.8333, 0.4051], ["C", 0.0, 0.0, 0.4051], ["C", 0.1667, 0.3333, 0.4051], ["C", 0.3333, 0.6667, 0.4051], ["C", 0.3333, 0.1667, 0.4051], ["C", 0.5, 0.5, 0.4051], ["C", 0.6667, 0.8333, 0.4051], ["C", 0.5, 1.0, 0.4051], ["C", 0.6667, 0.3333, 0.4051], ["C", 0.8333, 0.6667, 0.4051], ["C", 0.8333, 0.1667, 0.4051], ["Si", 1.0, 0.5, 0.3652], ["Si", 0.1667, 0.8333, 0.3652], ["Si", 0.0, 0.0, 0.3652], ["Si", 0.1667, 0.3333, 0.3652], ["Si", 0.3333, 0.6667, 0.3652], ["Si", 0.3333, 0.1667, 0.3652], ["Si", 0.5, 0.5, 0.3652], ["Si", 0.6667, 0.8333, 0.3652], ["Si", 0.5, 1.0, 0.3652], ["Si", 0.6667, 0.3333, 0.3652], ["Si", 0.8333, 0.6667, 0.3652], ["Si", 0.8333, 0.1667, 0.3652], ["C", 0.1667, 0.6667, 0.3519], ["C", 0.3333, 0.0, 0.3519], ["C", 0.1667, 0.1667, 0.3519], ["C", 0.3333, 0.5, 0.3519], ["C", 0.5, 0.8333, 0.3519], ["C", 0.5, 0.3333, 0.3519], ["C", 0.6667, 0.6667, 0.3519], ["C", 0.8333, 0.0, 0.3519], ["C", 0.6667, 0.1667, 0.3519], ["C", 0.8333, 0.5, 0.3519], ["C", 0.0, 0.8333, 0.3519], ["C", 0.0, 0.3333, 0.3519], ["H", 0.1667, 0.6667, 0.3294], ["H", 0.3333, 0.0, 0.3294], ["H", 0.1667, 0.1667, 0.3294], ["H", 0.3333, 0.5, 0.3294], ["H", 0.5, 0.8333, 0.3294], ["H", 0.5, 0.3333, 0.3294], ["H", 0.6667, 0.6667, 0.3294], ["H", 0.8333, 0.0, 0.3294], ["H", 0.6667, 0.1667, 0.3294], ["H", 0.8333, 0.5, 0.3294], ["H", 0.0, 0.8333, 0.3294], ["H", 0.0, 0.3333, 0.3294], ["Si", 0.0012, 0.4981, 0.9996], ["Si", 0.171, 0.8361, 0.9969], ["Si", 0.9983, 0.0077, 0.9988], ["Si", 0.1695, 0.3372, 0.0015], ["Si", 0.3382, 0.6667, 0.9976], ["Si", 0.3311, 0.1662, 0.0006], ["Si", 0.5005, 0.4973, 0.0007], ["Si", 0.6623, 0.8355, 0.0013], ["Si", 0.4988, 0.0011, 0.0], ["Si", 0.6651, 0.3332, 0.0006], ["Si", 0.8301, 0.6638, 0.9985], ["Si", 0.8287, 0.1654, 0.003], ["C", 0.1683, 0.667, 0.0111], ["C", 0.3319, 0.9998, 0.0133], ["C", 0.1643, 0.1681, 0.0134], ["C", 0.3364, 0.5014, 0.0132], ["C", 0.4971, 0.8336, 0.0136], ["C", 0.4993, 0.3325, 0.014], ["C", 0.6663, 0.6679, 0.0127], ["C", 0.8321, 0.9992, 0.0141], ["C", 0.6643, 0.168, 0.0139], ["C", 0.8356, 0.5008, 0.0127], ["C", 0.9995, 0.836, 0.0093], ["C", 1.0, 0.3331, 0.0138], ["Si", 0.1675, 0.6672, 0.0519], ["Si", 0.3329, 0.9994, 0.0527], ["Si", 0.1658, 0.1666, 0.0531], ["Si", 0.3343, 0.5006, 0.053], ["Si", 0.4985, 0.8328, 0.053], ["Si", 0.4997, 0.3328, 0.0533], ["Si", 0.6665, 0.6668, 0.0528], ["Si", 0.8335, 0.9994, 0.0535], ["Si", 0.6655, 0.1669, 0.0534], ["Si", 0.8342, 0.5003, 0.0527], ["Si", 0.0, 0.8339, 0.0517], ["Si", 0.0002, 0.3336, 0.0534], ["C", 0.1667, 0.5, 0.0662], ["C", 0.3333, 0.8333, 0.0662], ["C", 0.1667, 1.0, 0.0662], ["C", 0.3333, 0.3333, 0.0662], ["C", 0.5, 0.6667, 0.0662], ["C", 0.5, 0.1667, 0.0662], ["C", 0.6667, 0.5, 0.0662], ["C", 0.8333, 0.8333, 0.0662], ["C", 0.6667, 1.0, 0.0662], ["C", 0.8333, 0.3333, 0.0662], ["C", 0.0, 0.6667, 0.0662], ["C", 0.0, 0.1667, 0.0662], ["Si", 0.1667, 0.5, 0.1061], ["Si", 0.3333, 0.8333, 0.1061], ["Si", 0.1667, 1.0, 0.1061], ["Si", 0.3333, 0.3333, 0.1061], ["Si", 0.5, 0.6667, 0.1061], ["Si", 0.5, 0.1667, 0.1061], ["Si", 0.6667, 0.5, 0.1061], ["Si", 0.8333, 0.8333, 0.1061], ["Si", 0.6667, 1.0, 0.1061], ["Si", 0.8333, 0.3333, 0.1061], ["Si", 0.0, 0.6667, 0.1061], ["Si", 0.0, 0.1667, 0.1061], ["C", 0.1667, 0.6667, 0.1194], ["C", 0.3333, 0.0, 0.1194], ["C", 0.1667, 0.1667, 0.1194], ["C", 0.3333, 0.5, 0.1194], ["C", 0.5, 0.8333, 0.1194], ["C", 0.5, 0.3333, 0.1194], ["C", 0.6667, 0.6667, 0.1194], ["C", 0.8333, 0.0, 0.1194], ["C", 0.6667, 0.1667, 0.1194], ["C", 0.8333, 0.5, 0.1194], ["C", 0.0, 0.8333, 0.1194], ["C", 0.0, 0.3333, 0.1194], ["Si", 0.1667, 0.6667, 0.1592], ["Si", 0.3333, 0.0, 0.1592], ["Si", 0.1667, 0.1667, 0.1592], ["Si", 0.3333, 0.5, 0.1592], ["Si", 0.5, 0.8333, 0.1592], ["Si", 0.5, 0.3333, 0.1592], ["Si", 0.6667, 0.6667, 0.1592], ["Si", 0.8333, 0.0, 0.1592], ["Si", 0.6667, 0.1667, 0.1592], ["Si", 0.8333, 0.5, 0.1592], ["Si", 0.0, 0.8333, 0.1592], ["Si", 0.0, 0.3333, 0.1592], ["C", 1.0, 0.5, 0.1723], ["C", 0.1667, 0.8333, 0.1723], ["C", 0.0, 0.0, 0.1723], ["C", 0.1667, 0.3333, 0.1723], ["C", 0.3333, 0.6667, 0.1723], ["C", 0.3333, 0.1667, 0.1723], ["C", 0.5, 0.5, 0.1723], ["C", 0.6667, 0.8333, 0.1723], ["C", 0.5, 1.0, 0.1723], ["C", 0.6667, 0.3333, 0.1723], ["C", 0.8333, 0.6667, 0.1723], ["C", 0.8333, 0.1667, 0.1723], ["Si", 1.0, 0.5, 0.2122], ["Si", 0.1667, 0.8333, 0.2122], ["Si", 0.0, 0.0, 0.2122], ["Si", 0.1667, 0.3333, 0.2122], ["Si", 0.3333, 0.6667, 0.2122], ["Si", 0.3333, 0.1667, 0.2122], ["Si", 0.5, 0.5, 0.2122], ["Si", 0.6667, 0.8333, 0.2122], ["Si", 0.5, 1.0, 0.2122], ["Si", 0.6667, 0.3333, 0.2122], ["Si", 0.8333, 0.6667, 0.2122], ["Si", 0.8333, 0.1667, 0.2122], ["C", 0.1667, 0.6667, 0.2255], ["C", 0.3333, 0.0, 0.2255], ["C", 0.1667, 0.1667, 0.2255], ["C", 0.3333, 0.5, 0.2255], ["C", 0.5, 0.8333, 0.2255], ["C", 0.5, 0.3333, 0.2255], ["C", 0.6667, 0.6667, 0.2255], ["C", 0.8333, 0.0, 0.2255], ["C", 0.6667, 0.1667, 0.2255], ["C", 0.8333, 0.5, 0.2255], ["C", 0.0, 0.8333, 0.2255], ["C", 0.0, 0.3333, 0.2255], ["H", 0.1667, 0.6667, 0.2481], ["H", 0.3333, 0.0, 0.2481], ["H", 0.1667, 0.1667, 0.2481], ["H", 0.3333, 0.5, 0.2481], ["H", 0.5, 0.8333, 0.2481], ["H", 0.5, 0.3333, 0.2481], ["H", 0.6667, 0.6667, 0.2481], ["H", 0.8333, 0.0, 0.2481], ["H", 0.6667, 0.1667, 0.2481], ["H", 0.8333, 0.5, 0.2481], ["H", 0.0, 0.8333, 0.2481], ["H", 0.0, 0.3333, 0.2481], ["O", 0.1567, 0.2859, 0.8542], ["Si", 0.2247, 0.8698, 0.6443], ["Si", 0.1444, 0.1337, 0.8632], ["Si", 0.653, 0.5435, 0.8353], ["Sc", 0.8501, 0.3094, 0.6401], ["O", 0.4935, 0.9982, 0.6091], ["O", 0.111, 0.7795, 0.8206], ["O", 0.4424, 0.5937, 0.8893], ["O", 0.6857, 0.988, 0.8213], ["O", 0.8654, 0.8042, 0.7909], ["O", 0.1684, 0.3358, 0.6142], ["Sc", 0.9418, 0.6253, 0.6415], ["O", 0.2286, 0.8824, 0.7083], ["O", 0.8547, 0.4271, 0.7707], ["Si", 0.1048, 0.7678, 0.7289], ["Sc", 0.448, 0.2642, 0.8892], ["Sc", 0.2424, 0.7812, 0.7939], ["O", 0.7342, 0.6466, 0.7437], ["O", 0.8899, 0.743, 0.6655], ["Si", 0.7099, 0.3767, 0.7885], ["O", 0.9737, 0.6179, 0.7151], ["O", 0.7842, 0.987, 0.9236], ["O", 0.1801, 0.4937, 0.9188], ["O", 0.3157, 0.1656, 0.9673], ["O", 0.8693, 0.1964, 0.8724], ["Sc", 0.312, 0.0981, 0.682], ["O", 0.6996, 0.1429, 0.665], ["O", 0.6582, 0.8559, 0.9674], ["O", 0.353, 0.0736, 0.9152], ["O", 0.8833, 0.0213, 0.6629], ["O", 0.791, 0.6725, 0.8537], ["Si", 0.8612, 0.8039, 0.7577], ["O", 0.3842, 0.9598, 0.6587], ["Sc", 0.4354, 0.9117, 0.6983], ["O", 0.6254, 0.6915, 0.9274], ["O", 0.9971, 0.0088, 0.6126], ["O", 0.432, 0.4746, 0.7382], ["O", 0.3442, 0.33, 0.9158], ["O", 0.1741, 0.8386, 0.6113], ["O", 0.6471, 0.2179, 0.8031], ["Sc", 0.3883, 0.5283, 0.9314], ["O", 0.9825, 0.2532, 0.9298], ["Si", 0.5013, 0.3168, 0.6259], ["Sc", 0.8157, 0.0196, 0.855], ["Sc", 0.2688, 0.3958, 0.7057], ["O", 0.8082, 0.4531, 0.664], ["O", 0.6721, 0.8289, 0.8757], ["O", 0.5009, 0.0033, 0.966], ["O", 0.3098, 0.6368, 0.7941], ["Si", 0.6604, 0.4859, 0.9512], ["O", 0.993, 0.043, 0.9628], ["O", 0.0826, 0.1161, 0.8962], ["Si", 0.0859, 0.4107, 0.9461], ["Si", 0.4837, 0.6796, 0.6845], ["O", 0.5251, 0.824, 0.6668], ["O", 0.1555, 0.4387, 0.7328], ["O", 0.1513, 0.6978, 0.6547], ["Sc", 0.0808, 0.1694, 0.6466], ["O", 0.5078, 0.4656, 0.6133], ["O", 0.5665, 0.6136, 0.8209], ["O", 0.7322, 0.4846, 0.8146], ["O", 0.6197, 0.6578, 0.6888], ["Sc", 0.6094, 0.9733, 0.6359], ["Si", 0.6212, 0.0568, 0.7983], ["Sc", 0.3583, 0.9175, 0.9375], ["Si", 0.6732, 0.9274, 0.749], ["O", 0.1767, 0.3574, 0.9663], ["O", 0.1567, 0.9698, 0.6548], ["O", 0.4996, 0.8394, 0.9142], ["O", 0.8082, 0.1531, 0.6118], ["O", 0.8258, 0.9256, 0.7448], ["O", 0.4788, 0.1156, 0.7056], ["O", 0.3553, 0.1837, 0.6111], ["Sc", 0.063, 0.3096, 0.8867], ["O", 0.3279, 0.6569, 0.6121], ["O", 0.0239, 0.3239, 0.6596], ["O", 0.2032, 0.2142, 0.6848], ["O", 0.6731, 0.8426, 0.613], ["O", 0.6309, 0.4255, 0.7144], ["O", 0.8014, 0.6323, 0.9642], ["Sc", 0.4985, 0.7537, 0.8149], ["O", 0.298, 0.1417, 0.8622], ["O", 0.3419, 0.5318, 0.6711], ["O", 0.843, 0.6843, 0.6118], ["O", 0.451, 0.9346, 0.7979], ["Sc", 0.2162, 0.1324, 0.9317], ["O", 0.1876, 0.8444, 0.9627], ["Si", 0.498, 0.7618, 0.881], ["O", 0.8168, 0.154, 0.969], ["Sc", 0.3432, 0.6151, 0.7529], ["O", 0.9915, 0.4896, 0.6137], ["O", 0.5661, 0.4376, 0.8621], ["O", 0.0067, 0.4778, 0.9645], ["Sc", 0.6575, 0.6201, 0.8893], ["O", 0.649, 0.4657, 0.9176], ["Sc", 0.8404, 0.8507, 0.6377], ["Si", 0.5867, 0.48, 0.7429], ["O", 0.584, 0.3831, 0.7692], ["O", 0.8317, 0.2846, 0.712], ["O", 0.5142, 0.4884, 0.9653], ["Sc", 0.6538, 0.2815, 0.6906], ["O", 0.4238, 0.7815, 0.8539], ["O", 0.0156, 0.8406, 0.7434], ["O", 0.1816, 0.7137, 0.7525], ["O", 0.5515, 0.7805, 0.7639], ["Sc", 0.7842, 0.6206, 0.6969], ["Sc", 0.8195, 0.1104, 0.6938], ["Sc", 0.9665, 0.4444, 0.7364], ["O", 0.4909, 0.2821, 0.659], ["Sc", 0.9555, 0.8094, 0.8272], ["O", 0.4033, 0.7032, 0.7123], ["Sc", 0.1971, 0.5236, 0.6401], ["Si", 0.8911, 0.0998, 0.9466], ["O", 0.6444, 0.9678, 0.7172], ["Si", 0.6371, 0.8436, 0.9339], ["O", 0.6614, 0.3483, 0.9661], ["O", 0.6499, 0.3234, 0.6119], ["O", 0.7013, 0.0642, 0.7685], ["O", 0.0039, 0.0013, 0.8461], ["O", 0.3536, 0.6569, 0.9636]]}, "definitions": "The barrier for holes is the channel's valence edge less the insulator's, and that for electrons is the insulator's conduction edge less the channel's. By our own rule, the glass's valence edge passes over one filled level for every 20 anions, which in oxides usually puts it 0.2 to 0.7 eV under the highest, and with nitrogen can put it further. Its conduction edge passes over up to as many empty levels that are spread over fewer than ten atoms.", "run_times": ["r²SCAN and HSE06 on the channel's crystal (8 atoms): 8 s on 16 vCPUs (Intel Xeon).", "melt, quench and vibrations of the glass with PET-MAD, 6 runs (108 atoms): 976 to 2,361 s each on 4 vCPUs (AMD EPYC, Intel Xeon).", "r²SCAN relaxation of the glass in the DFT code, 6 runs (108 atoms): 105 to 557 s each on 16 vCPUs (AMD EPYC, Intel Xeon).", "levels of the glass in the DFT code, once with HSE06 and twice with dielectric-dependent PBE0, 6 runs (108 atoms): 223 to 431 s each on 16 vCPUs (AMD EPYC).", "melt and quench of the insulator on the channel with PET-MAD, 10 runs (288 atoms): 1,111 to 1,510 s each on 16 vCPUs (AMD EPYC).", "r²SCAN relaxation of the stack in the DFT code, 10 runs (384 atoms): 168 to 946 s each on 16 vCPUs (AMD EPYC, Intel Xeon)."]}